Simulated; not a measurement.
{"formula": "CaRuO4", "space_group": "Pbcn", "property": "surface energy and band edges", "of": {"face": "(0 0 1)", "termination": "O, with O at 0.38 Å and CaRu at 1.18 Å beneath it as cut"}, "method": {"name": "r²SCAN on a slab, with HSE06 for the band edges that are marked so", "program": "dft", "known_error": "Magnets with a gap are untested, and on ten faces of other crystals ionisation energies were on average 0.8 eV too low in r²SCAN and 0.4 eV off in HSE06, and up to 1.7 and 1.1 too low."}, "notes": ["The slab was started in the crystal's magnetic order, and no other was tried at the face.", "The band edges are the crystal's own, and leave out the face's states in the gap.", "The moments are sizes, for each element's outermost atoms, however deep those lie. Each is within a sphere whose radius is about 0.4 of its atom's shortest bond, so a change in that bond at the face changes the value by that alone.", "The cut parts a slightly buckled plane of atoms, and a face that ends in the whole plane can have very different values.", "The cut breaks 12.7 Ca–O (2.39 to 2.94 Å) and 6.3 Ru–O (1.85 Å) bonds per nm², for the two new faces together.", "The slab's atoms weren't shaken in DFT, so any distortion that orders the orbitals at the face may have been missed. In our tests with a U on six faces whose ions have a choice of orbitals, shaking lowered two surface energies, by 12 and 23%.", "The slab is bare and stoichiometric. A learned potential (PET-OMat) chose its cut and starting positions, from which r²SCAN relaxed it, with its middle held. A reconstruction may have been missed.", "The remaining notes are on the crystal's structure and ground state.", "r²SCAN can choose the wrong magnetic order, or give one to a crystal that really has none."], "caution": "Some of these results are doubtful; see the notes after them.", "structure": {"cell": {"a": 5.239, "b": 12.071, "c": 4.989}, "sites": [["Ca", "4c", 0, 0.1454, 0.25], ["Ru", "4c", 0, 0.4151, 0.25], ["O", "8d", 0.2172, 0.4659, 0.514], ["O", "8d", 0.1938, 0.3124, 0.0898]], "relaxed_in": "r²SCAN", "starting_structure": "a calculated one from the Open Quantum Materials Database", "slab": {"atoms": 120, "thickness_A": 24.9, "surface_cell": {"a": 5.24, "b": 12.07, "gamma": 90.0}}}, "values": {"surface_energy_J_per_m2": 0.59, "ionisation_energy_eV": 6.33, "electron_affinity_eV": 5.48, "ionisation_energy_hse06_eV": 7.4, "electron_affinity_hse06_eV": 5.28, "gap_at_face_eV": 0.58, "filled_surface_states_above_valence_top_eV": 0.27, "tensile_surface_stress_averaged_over_directions_N_per_m": 1.9, "outer_atoms_move_out_from_slab_middle_A": {"O": -0.06}, "moment_within_spheres_of_topmost_atoms_μB": {"Ru": 0.78}, "their_moment_within_spheres_in_the_crystal_μB": {"Ru": 0.84}}, "ground_state": {"method": "r²SCAN", "program": "dft", "energy_above_hull_meV_per_atom": 3, "magnetic_order": "antiferromagnetic"}, "notes_on_the_results": {"notes": ["Relaxing moves O atoms by up to 2.3 Å, so the values are of a face that has rearranged, and may no longer end as it was cut.", "The surface stress isn't converged with thickness: a thinner slab gives 2.3 N/m.", "Another cut of this face gives 0.59 J/m².", "The remaining notes are on the crystal's structure and ground state.", "Without a U, the gap in r²SCAN of a compound with moments on an open d shell can be several times too narrow.", "The ground state leaves out spin–orbit coupling, which is strong on Ru, and can change or remove the moments, and with them the order and any gap."]}, "run_times": {"this_property": ["The learned potential PET-OMat, first guess at the structure, which DFT may not use (24 atoms): 9 s on 4 vCPUs (Intel Xeon).", "The learned potential PET-OMat, screening and relaxations of candidate slabs, 3 runs (at most 96 atoms): from 57 s (1 face) to 8.2 min (12 faces) on 16 vCPUs (AMD EPYC), summing to 12 min.", "r²SCAN relaxation in a fixed cell, 8 runs (spin-polarised, cell with vacuum): from 42 s (24 atoms, 25 k-points, 6 steps) to 8.2 min (120 atoms, 10 k-points, 7 steps) on 16 vCPUs (AMD EPYC), summing to 41 min.", "r²SCAN single point, 15 runs (spin-polarised): from 21 s (24 atoms, 16 k-points, cell with vacuum) to 7.5 min (144 atoms, 12 k-points, cell with vacuum) on 16 vCPUs (AMD EPYC), summing to 35 min.", "r²SCAN single point with band energies, 5 runs (spin-polarised): from 15 s (24 atoms, 64 k-points, bands at 1 k-point) to 15 min (144 atoms, 12 k-points, bands at 17 k-points, cell with vacuum) on 16 vCPUs (AMD EPYC), summing to 37 min.", "r²SCAN single point with band energies (24 atoms, 24 k-points, bands at 1 k-point, spin-polarised): 34 s on 4 vCPUs (AMD EPYC).", "HSE06 single point with band energies (24 atoms, 24 k-points, bands at 5 k-points, spin-polarised): 1.8 min on 16 vCPUs (AMD EPYC).", "HSE06 single point (96 atoms, 6 k-points, spin-polarised, cell with vacuum): 17 min on 16 vCPUs (AMD EPYC).", "HSE06 single point (24 atoms, 16 k-points, spin-polarised, cell with vacuum): 16 min on 16 vCPUs (AMD EPYC).", "HSE06 single point, 2 runs (72 atoms, 8 k-points, spin-polarised, cell with vacuum): 97 min to 1.9 h each on 32 vCPUs (AMD EPYC).", "Together these used 154 vCPU-hours.", "These runs were for 4 cuts of its faces together."]}}